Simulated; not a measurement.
{"formula": "Cs3PaPu2Te6", "space_group": "C2/m", "property": "electric field gradients and quadrupole couplings", "method": {"name": "r²SCAN+rVV10", "program": "dft", "known_error": "In our tests on 74 crystals, none a known magnet or with a U, 83 quadrupole couplings lay typically 10% from the measured ones, but small ones can be far off, and in four salts with nearly degenerate d orbitals Fe's Mössbauer splittings were mostly 1.6 to 3 times too large."}, "notes": ["The gradients are for atoms at rest. Vzz is the tensor's principal value of largest size. A coupling is the size of eQVzz/h, for the isotope's tabulated quadrupole moment Q (Stone, IAEA, INDC(NDS)-0833, 2021). A site's number counts its element's sites in the structure's order.", "Spin–orbit coupling is left out, which can move the gradients at and beside Pa, Pu and Te. In our tests it moved some heavy elements' by next to nothing, and Bi's in Bi₂Se₃ by over half.", "The gradients are those of the magnetic state, whose order, uneven filling of the orbitals or slight distortion can give a site a gradient or an asymmetry that the structure's symmetry forbids. Where it makes a site's atoms differ, the largest is given. An NQR line leaves out the hyperfine field of that order, which would split it.", "The remaining notes are on the crystal's structure and ground state.", "Few compounds of Pa have been made, so a missing competing phase is likelier than usual.", "A partly filled 5f shell has several states in r²SCAN, and a calculation can end in one that is up to 0.1 eV per atom above the lowest, with another gap and another ranking of the magnetic orders. In our tests, r²SCAN's volumes for metals with moments on uranium, plutonium or americium ran from 6% too small to 15% too large.", "r²SCAN+rVV10 can give a metal moments that are too large, or that the real one lacks, and can choose the wrong order."], "caution": "The crystal's structure or ground state is in some doubt; see the notes after the results.", "values": {"sites": {"Cs1": {"Vzz_1e21_V_per_m2": -9.42, "asymmetry": 0.01, "Vzz_axis": "at 42° to its shortest bond (to Te)", "isotope": "133Cs", "quadrupole_coupling_size_MHz": 0.781, "highest_NQR_line_MHz": 0.167}, "Cs2": {"Vzz_1e21_V_per_m2": -9.33, "asymmetry": 0.02, "Vzz_axis": "at 42° to its shortest bond (to Te)", "isotope": "133Cs", "quadrupole_coupling_size_MHz": 0.774, "highest_NQR_line_MHz": 0.166}, "Pa": {"Vzz_1e21_V_per_m2": null}, "Pu": {"Vzz_1e21_V_per_m2": null}, "Te1": {"Vzz_1e21_V_per_m2": null}, "Te2": {"Vzz_1e21_V_per_m2": null}}}, "structure": {"cell": {"a": 7.997, "b": 13.879, "c": 9.239, "beta": 106.85}, "sites": [["Cs", "2a", 0, 0, 0], ["Cs", "4g", 0, 0.3304, 0], ["Pa", "2d", 0, 0.5, 0.5], ["Pu", "4h", 0, 0.1667, 0.5], ["Te", "4i", 0.2397, 0, 0.6952], ["Te", "8j", 0.2272, 0.3374, 0.6942]], "relaxed_in": "r²SCAN+rVV10", "starting_structure": "a calculated one from the Alexandria database"}, "ground_state": {"method": "r²SCAN+rVV10", "program": "dft", "energy_above_hull_meV_per_atom": 0, "magnetic_order": "ferromagnetic", "kind_of_order_is_decided_in_this_method": false}, "notes_on_the_results": {"notes": ["In 10²¹ V/m², Vzz comes out as +1.92 (asymmetry 0.08) at Pa and −6.01 (asymmetry 0.45) at Pu. That isn't given as a value, since the f shell may be partly filled, and this calculation can't be relied on for which of its orbitals are filled.", "In 10²¹ V/m², Vzz comes out as −0.35 (asymmetry 0.03) at Te1 and −0.47 (asymmetry 0.44) at Te2. That isn't given as a value, since it changes much with the k-points.", "The remaining notes are on the crystal's structure and ground state.", "The ground state's moments on protactinium and plutonium are the spins alone, without the orbital moments that spin–orbit coupling brings. The real moments on protactinium and plutonium, and their order, may be quite different, and in many such metals they vanish.", "The magnetic order is undecided, since the states that were compared may fill their orbitals differently.", "The ground state's Fermi level lies less than 0.1 eV above a gap of about 0.4 eV, with 1 electron between them for every 12 atoms. DFT can miss strong correlation in the 5f bands of protactinium and plutonium, so the real states at the Fermi level may be quite different."]}, "run_times": {"this_property": ["r²SCAN+rVV10 single point with electric field gradients, 2 runs (12 atoms, spin-polarised): 20 min (448 k-points) and 33 min (200 k-points) on 16 vCPUs (Intel Xeon)."]}}